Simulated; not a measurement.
{"formula": "LiAlS3O6Cl4", "space_group": "Pnma", "property": "band gap under pressure", "method": {"name": "r²SCAN+rVV10, from cells of slightly less and more volume with the shape and atoms relaxed, at 0 K", "program": "dft", "known_error": "In our tests of r²SCAN on nine mostly stiff crystals without moments, the gap's dE/d ln V was on average 1.0 eV from the measured one and its dE/dP 7 meV per GPa, though a soft crystal's error per GPa can be many times that."}, "notes": ["Its molecules, chains or layers are only weakly bound to one another, so the modulus, and any slope per GPa, is rough.", "The remaining notes are on the crystal's structure and ground state.", "The gap in r²SCAN+rVV10 is typically 20 to 30% too narrow, by our tests."], "values": {"gap_slope_with_pressure_meV_per_GPa": 140, "gap_slope_with_log_volume_eV": -1.75, "least_direct_gap_slope_with_log_volume_eV": -1.67, "hydrostatic_bulk_modulus_GPa": 12.5}, "structure": {"cell": {"a": 9.382, "b": 9.806, "c": 12.847}, "sites": [["Li", "4c", 0.1221, 0.25, 0.2443], ["Al", "4c", 0.2302, 0.25, 0.6329], ["S", "4c", 0.3701, 0.25, 0.0605], ["S", "8d", 0.13, 0.5396, 0.8659], ["Cl", "4c", 0.2723, 0.25, 0.7968], ["Cl", "4c", 0.4284, 0.25, 0.5471], ["Cl", "8d", 0.1118, 0.072, 0.5917], ["O", "4c", 0.2282, 0.25, 0.104], ["O", "4c", 0.4863, 0.25, 0.1336], ["O", "8d", 0.0074, 0.0794, 0.1747], ["O", "8d", 0.2475, 0.1056, 0.3206]], "relaxed_in": "r²SCAN+rVV10", "starting_structure": "a measured one from the Crystallography Open Database"}, "ground_state": {"method": "r²SCAN+rVV10", "program": "dft", "energy_above_hull_meV_per_atom": 90, "band_gap_eV": 3.02, "magnetic_order": "none"}, "notes_on_the_results": {"notes": ["With 2% less and more volume (steps of 0.02 in ln V), and the shape and atoms relaxed, the pressure changes by +0.27 and −0.23 GPa, which is a bulk modulus of 12.5 GPa. Each 1% of volume changes a by 0.31%, b by 0.27% and c by 0.42%.", "The r²SCAN+rVV10 gap changes by +34 meV when squeezed and by −36 meV when stretched, so dE/d ln V is −1.75 eV and dE/dP is 140.0 meV per GPa.", "The least direct gap changes by +31 meV when squeezed and by −36 meV when stretched, so its dE/d ln V is −1.67 eV and its dE/dP is 133.0 meV per GPa.", "The remaining notes are on the crystal's structure and ground state.", "Its volume ends 8% smaller than in the measured structure from which it began. The calculation leaves out thermal and zero-point expansion."]}, "run_times": {"this_property": ["r²SCAN+rVV10 relaxation in a fixed cell, 8 runs (60 atoms, 36 k-points): from 14 s (1 step) to 1.9 min (6 steps) on 16 vCPUs, summing to 7.8 min.", "r²SCAN+rVV10 single point with band energies, 3 runs (60 atoms, 8 k-points): from 17 s (bands at 23 k-points) to 1.7 min (bands at 67 k-points) on 16 vCPUs, summing to 2.6 min.", "Together these used 2.8 vCPU-hours."]}}